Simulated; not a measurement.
{"formula": "Ca2AuGa4Al3", "space_group": "P-4m2", "property": "Bader charges", "method": {"name": "r²SCAN, with Bader's analysis of the density", "program": "our DFT code", "known_error": "In our tests on over 100 crystals, our DFT code's and VASP's mean charges of an element differed by 0.01 e in the median, and by about 0.3 e at most, in perchlorates, where our DFT code's match a calculation with all the electrons."}, "notes": ["Sites are numbered by element in the order of the structure's list, and are given only where an element's atoms differ by 0.05 e or more.", "A Bader charge is not an oxidation state: in a salt it's usually smaller, and in an alloy it also counts how the atoms share the space.", "Our own script averages the atoms' charges, and gives any maximum of the density on a bond between two like atoms of a non-metal or metalloid to those atoms.", "Electrons between the atoms, as in an electride, count as an atom's unless the density has a maximum there.", "The values leave out spin–orbit coupling."], "structure": {"cell": {"a": 4.241, "c": 11.073}, "sites": [["Ca", "2g", 0, 0.5, 0.2456], ["Au", "1a", 0, 0, 0], ["Ga", "1c", 0.5, 0.5, 0.5], ["Ga", "1d", 0, 0, 0.5], ["Ga", "2g", 0, 0.5, 0.8604], ["Al", "1b", 0.5, 0.5, 0], ["Al", "2g", 0, 0.5, 0.6356]], "relaxed_in": "r²SCAN", "starting_structure": "a calculated one from the Alexandria database"}, "values": {"mean_charges_e": {"Ca": 1.39, "Au": -1.24, "Ga": -1.2, "Al": 1.08}, "charges_of_unlike_sites_e": {"Al1": 1.23, "Al2": 1.01}, "mean_basin_volumes_Å3": {"Ca": 14.6, "Au": 27.1, "Ga": 25.9, "Al": 13.1}}, "ground_state": {"method": "r²SCAN", "program": "our DFT code", "energy_above_hull_meV_per_atom": 87, "magnetic_order": "none"}, "run_times": {"this_property": ["Our DFT code, r²SCAN single point with Bader charges (10 atoms, 432 k-points): 27 s on 4 vCPUs (AMD EPYC)."]}}